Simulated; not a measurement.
{"formula": "Cs2Li2ZnF6", "space_group": "R-3m", "property": "band gap", "method": {"name": "HSE06, without phonons or spin–orbit coupling, but for the values that name the coupling", "program": "dft"}, "notes": ["Coordinates of k are in the reciprocal axes of the conventional cell."], "structure": {"cell": {"a": 5.973, "c": 17.138}, "sites": [["Cs", "6c", 0, 0, 0.2232], ["Li", "6c", 0, 0, 0.4059], ["Zn", "3a", 0, 0, 0], ["F", "18h", 0.1616, 0.8384, 0.0698]], "relaxed_in": "r²SCAN", "starting_structure": "a calculated one from the Alexandria database"}, "values": {"band_gap_eV": 7.84, "gap_type": "direct", "valence_top_at": "Γ", "conduction_bottom_at": "Γ", "least_direct_gap_eV": 7.84, "band_gap_with_spin_orbit_eV": 7.83}, "ground_state": {"method": "r²SCAN", "program": "dft", "energy_above_hull_meV_per_atom": 64, "band_gap_eV": 6.21, "magnetic_order": "none"}, "notes_on_the_results": {"notes": ["The valence bands are as high at the zone-boundary point k = (0, 0.5, 1), to within 0.01 eV.", "The gap with spin–orbit coupling is HSE06's, less the 0.01 eV that the coupling takes from the gap in r²SCAN on this structure.", "The remaining notes are on the crystal's structure and ground state.", "The crystal's relaxation began in space group C2/m with 11 atoms in the primitive cell, and ended within 0.03 Å of the higher symmetry of space group R-3m."], "on_the_method": {"known_error": "In our tests on 19 halides to which it gave over 6 eV, HSE06 was 2 eV narrower than the measured gap on average."}}, "run_times": {"this_property": ["HSE06 single point with band energies (11 atoms, 36 k-points, bands at 4 k-points): 18 s on 16 vCPUs (Intel Xeon).", "r²SCAN+SOC single point with band energies (11 atoms, 60 k-points, with a search for the band edges over many further k-points): 16 s on 16 vCPUs (Intel Xeon).", "Together these used 9.1 vCPU-minutes.", "Of these, the runs added for a study of the band edges with spin–orbit coupling (methods run: r²SCAN+SOC) used 4.3 vCPU-minutes.", "A calculation may also rest on runs that weren't added for it."]}}